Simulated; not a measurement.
{"formula": "C6H21Cl3N2", "space_group": "P2_1", "property": "orbital make-up of the electronic states", "method": {"name": "r²SCAN+rVV10, with Löwdin's projections of the states", "program": "our DFT code", "known_error": "In our tests on 61 crystals, our DFT code and VASP agreed within 0.05 eV on a centre and 1 point on a share nine times in ten, but another choice of orbitals often changes a share by 10 to 60% of itself, and typically moves a centre by 0.1 eV, or by 0.3 for an early metal's d and 0.7 for a metal's p."}, "notes": ["Our DFT code projects the states on free atoms' orbitals, made orthogonal by Löwdin's method, and our own script averages over energy, so counts and shares are approximate.", "A shell's centre is the mean energy of the middle 80% of its filled states, over all its element's atoms, and its marks are the means around their 10% and 90% points. Its count includes its share of the bonds, so a formally empty shell has one too.", "What a shell has below the lowest energy that is counted, as in the 2s bands of N, O and F, is left out, so its count can be short.", "Energies are from the valence-band top, and states are counted down to −12 eV. A shell may have gaps between its marks, so its centre is a mean and needn't be a level. Weight in a distant band can pull a mark far out, and the centre too.", "The shares of the highest filled and the lowest empty state are means over any states that are degenerate with them. Those within 0.3 eV can differ, since a flatter band nearby can outweigh that state.", "The remaining notes are on the crystal's structure and ground state.", "In a crystal of molecules, the gap in r²SCAN+rVV10 was typically 35 to 45% narrower than by G₀W₀ in our tests."], "caution": "Some of these results are doubtful; see the notes after them.", "values": {"filled_shells": {"C 2p": {"electrons_per_atom": 3.1, "centre_eV": -4.48, "lower_mark_eV": -7.1, "upper_mark_eV": -3.3}, "H 1s": {"electrons_per_atom": 0.6, "centre_eV": -4.67, "lower_mark_eV": -9.2, "upper_mark_eV": -3.3}, "N 2p": {"electrons_per_atom": 2.9, "centre_eV": -6.09, "lower_mark_eV": -9.5, "upper_mark_eV": -3.0}, "Cl 3p": {"electrons_per_atom": 5.6, "centre_eV": -0.58, "lower_mark_eV": -2.7, "upper_mark_eV": -0.2}}, "shares_within_0.3_eV_of_the_valence_band_top_percent": {"Cl 3p": 94, "C 2p": 3, "N 2p": 1, "H 1s": 1, "the rest": 1}, "shares_within_0.3_eV_of_the_conduction_band_bottom_percent": {"H 1s": 44, "C 2p": 11, "Cl 3p": 2, "N 2p": 1, "the rest": 42}, "shares_of_the_highest_filled_state_percent": {"Cl 3p": 93, "C 2p": 3, "N 2p": 2, "H 1s": 1, "the rest": 1}, "shares_of_the_lowest_empty_state_percent": {"H 1s": 48, "C 2p": 6, "N 2p": 1, "Cl 3p": 1, "the rest": 43}}, "structure": {"cell": {"a": 5.319, "b": 10.13, "c": 11.111, "beta": 91.29}, "sites": [["C", "2a", 0.1127, 0, 0.4559], ["C", "2a", 0.1081, 0.6603, 0.8393], ["C", "2a", 0.155, 0.1358, 0.6377], ["C", "2a", 0.1716, 0.8931, 0.8951], ["C", "2a", 0.1954, 0.2723, 0.0325], ["C", "2a", 0.2231, 0.6523, 0.4922], ["H", "2a", 0.0215, 0.4426, 0.598], ["H", "2a", 0.0365, 0.0887, 0.186], ["H", "2a", 0.0505, 0.1744, 0.7131], ["H", "2a", 0.0723, 0.9868, 0.9007], ["H", "2a", 0.0915, 0.2402, 0.9521], ["H", "2a", 0.1219, 0.3147, 0.2085], ["H", "2a", 0.1139, 0.4894, 0.3969], ["H", "2a", 0.1355, 0.7259, 0.549], ["H", "2a", 0.1953, 0.0775, 0.4017], ["H", "2a", 0.2128, 0.6268, 0.9189], ["H", "2a", 0.2357, 0.6765, 0.7655], ["H", "2a", 0.2602, 0.9371, 0.4939], ["H", "2a", 0.2393, 0.2156, 0.5867], ["H", "2a", 0.2849, 0.3671, 0.0167], ["H", "2a", 0.2655, 0.8703, 0.9808], ["H", "2a", 0.3002, 0.0678, 0.6697], ["H", "2a", 0.3079, 0.8961, 0.8235], ["H", "2a", 0.3158, 0.6993, 0.4171], ["H", "2a", 0.335, 0.1985, 0.0585], ["H", "2a", 0.3564, 0.5935, 0.545], ["H", "2a", 0.4239, 0.7805, 0.1913], ["N", "2a", 0.0157, 0.2876, 0.1318], ["N", "2a", 0.0225, 0.564, 0.444], ["Cl", "2a", 0.3443, 0.3298, 0.3597], ["Cl", "2a", 0.35, 0.6297, 0.1482], ["Cl", "2a", 0.4896, 0.916, 0.2304]], "relaxed_in": "r²SCAN+rVV10", "starting_structure": "a measured one from the Crystallography Open Database"}, "ground_state": {"method": "r²SCAN+rVV10", "program": "our DFT code", "energy_above_hull_meV_per_atom": 89, "magnetic_order": "none"}, "notes_on_the_results": {"notes": ["The rest of the states lies in shells that aren't named, such as most elements' outer s, or in no orbital, as between the atoms. At the conduction-band bottom it is so large that the named shells are a poor description.", "The remaining notes are on the crystal's structure and ground state.", "Its volume ends 5% smaller than in the measured structure from which it began. The calculation leaves out thermal and zero-point expansion."]}, "run_times": {"this_property": ["Our DFT code, r²SCAN+rVV10 single point with density of states (64 atoms, 45 k-points, 330-point k-mesh for the density of states): 6.5 min on 16 vCPUs (Intel Xeon)."]}}